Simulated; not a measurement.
{"material": "amorphous Al₁O₁.₂₉N₀.₁₄ on 4H-SiC", "family": "amorphous insulators on GaN and silicon carbide", "design": {"channel": "4H-SiC", "host": "Al", "guest": "Al", "share": 0.2, "nitrogen": 0.1}, "what": "one periodic stack of amorphous Al₁O₁.₂₉N₀.₁₄ and 4H-SiC(0001), with two interfaces", "formula": "Al48C120H24N8O72Si120", "method": "Quenched from the melt with the learned potential PET-MAD, and partly relaxed in r²SCAN with the channel's inner planes held. The barriers use this stack's line-up, HSE06 edges for the channel, and dielectric-dependent PBE0 edges for the vibrating glass. The channel is two mirrored halves, whose backs are capped with hydrogen and face each other across a gap.", "check_against_measurements": {"summary": "Barriers for holes were compared with 18 photoemission values from three groups, mostly of simple oxides on GaN. A change of insulator within one group's values was 0.63 eV off, against 1.03 eV for predicting no change, but among the metal oxides alone it was hardly better than predicting no change. Barriers for electrons failed the same check (1.6 eV off, no better than no change), and oxynitrides, the interface's own dipole and the other properties are unchecked.", "properties": {"barrier for holes": {"bar": "missed, with an error in a change of 0.63 eV, where 0.5 was allowed and predicting no change gives 1.03", "least_change_taken_as_resolved": "0.65 eV"}}, "failed": {"barrier for electrons": "an error in a change of 1.63 eV, against a bar of 0.50 and 1.60 for predicting no change"}}, "known_limit": "Against 12 measured cases on GaN and SiC, ten of this method's conduction edges were within about 0.8 eV, as often high as low. MgO's was about 3 eV too low, and that of an oxide of Al and Ti 1.5 eV too high. So a change in the barrier for electrons between insulators was no better than predicting none.", "caveats": ["By our own rule, a cell is partly crystallised if its cations' strongest Bragg peak is over half a perfect crystal's. Glassy ones have 0.15 to 0.4 of it, and some lie between.", "The hybrid's gaps of these glasses can miss those of real films by about 2 eV either way. Silica's is 9.9 eV against a measured 8.9 (Afanas'ev and Stesmans, 2000), and MgO's barriers on GaN are 2.3 eV for holes and 0.1 for electrons, against a measured 1.2 and 2.8 (Supardan and colleagues, 2019)."], "against_photoemission": "This very pair wasn't compared. In the check's Al₂O₃ on 4H-SiC, the insulator's conduction edge over the channel's valence edge is 0.82 eV below one group's measured value, and the barrier for holes is 0.71 eV above one group's measured value. Nitrogen moves the valence edge, and this design may miss by another amount.", "quench_ps": 13.8, "partly_crystallised": false, "strongest_bragg_peak_of_the_cations": 0.224, "barriers_ev": {"electrons": 1.376, "holes": 1.971}, "r2scan_gap_at_one_k_point_ev": 1.87, "largest_force_left_ev_angstrom": 0.118, "structure_from_learned_potential": {"lattice_angstrom": [[9.228, 5.328, 0.0], [-9.228, 5.328, 0.0], [0.0, 0.0, 44.578]], "sites_fractional": [["Si", 0.9978, 0.504, 0.615], ["Si", 0.171, 0.8376, 0.6174], ["Si", 0.9946, 0.0044, 0.6161], ["Si", 0.1638, 0.3309, 0.6139], ["Si", 0.3296, 0.661, 0.6152], ["Si", 0.3302, 0.1681, 0.6148], ["Si", 0.4969, 0.497, 0.6131], ["Si", 0.6649, 0.8333, 0.614], ["Si", 0.4985, 0.0052, 0.6154], ["Si", 0.6659, 0.3344, 0.6121], ["Si", 0.8278, 0.6649, 0.615], ["Si", 0.8275, 0.1651, 0.6144], ["C", 0.1661, 0.6693, 0.6016], ["C", 0.3306, 0.0016, 0.6014], ["C", 0.1634, 0.1642, 0.6005], ["C", 0.3314, 0.4976, 0.6], ["C", 0.4966, 0.8337, 0.6022], ["C", 0.4971, 0.3315, 0.5999], ["C", 0.6633, 0.6659, 0.6002], ["C", 0.8299, 0.0003, 0.6002], ["C", 0.6649, 0.1678, 0.5996], ["C", 0.8322, 0.502, 0.6001], ["C", 0.9991, 0.8348, 0.6038], ["C", 0.9966, 0.3346, 0.6017], ["Si", 0.1667, 0.6675, 0.5587], ["Si", 0.3324, 0.9999, 0.5586], ["Si", 0.1659, 0.1657, 0.5582], ["Si", 0.3331, 0.4997, 0.5579], ["Si", 0.4993, 0.8335, 0.5589], ["Si", 0.499, 0.3326, 0.5577], ["Si", 0.6661, 0.6666, 0.5579], ["Si", 0.8329, 0.0002, 0.5581], ["Si", 0.6664, 0.1665, 0.5577], ["Si", 0.8335, 0.5006, 0.5578], ["Si", 0.0003, 0.8339, 0.5594], ["Si", 0.9992, 0.3337, 0.5586], ["C", 0.1667, 0.5, 0.5443], ["C", 0.3333, 0.8333, 0.5443], ["C", 0.1667, 1.0, 0.5443], ["C", 0.3333, 0.3333, 0.5443], ["C", 0.5, 0.6667, 0.5443], ["C", 0.5, 0.1667, 0.5443], ["C", 0.6667, 0.5, 0.5443], ["C", 0.8333, 0.8333, 0.5443], ["C", 0.6667, 1.0, 0.5443], ["C", 0.8333, 0.3333, 0.5443], ["C", 0.0, 0.6667, 0.5443], ["C", 0.0, 0.1667, 0.5443], ["Si", 0.1667, 0.5, 0.5018], ["Si", 0.3333, 0.8333, 0.5018], ["Si", 0.1667, 1.0, 0.5018], ["Si", 0.3333, 0.3333, 0.5018], ["Si", 0.5, 0.6667, 0.5018], ["Si", 0.5, 0.1667, 0.5018], ["Si", 0.6667, 0.5, 0.5018], ["Si", 0.8333, 0.8333, 0.5018], ["Si", 0.6667, 1.0, 0.5018], ["Si", 0.8333, 0.3333, 0.5018], ["Si", 0.0, 0.6667, 0.5018], ["Si", 0.0, 0.1667, 0.5018], ["C", 0.1667, 0.6667, 0.4876], ["C", 0.3333, 0.0, 0.4876], ["C", 0.1667, 0.1667, 0.4876], ["C", 0.3333, 0.5, 0.4876], ["C", 0.5, 0.8333, 0.4876], ["C", 0.5, 0.3333, 0.4876], ["C", 0.6667, 0.6667, 0.4876], ["C", 0.8333, 0.0, 0.4876], ["C", 0.6667, 0.1667, 0.4876], ["C", 0.8333, 0.5, 0.4876], ["C", 0.0, 0.8333, 0.4876], ["C", 0.0, 0.3333, 0.4876], ["Si", 0.1667, 0.6667, 0.4453], ["Si", 0.3333, 0.0, 0.4453], ["Si", 0.1667, 0.1667, 0.4453], ["Si", 0.3333, 0.5, 0.4453], ["Si", 0.5, 0.8333, 0.4453], ["Si", 0.5, 0.3333, 0.4453], ["Si", 0.6667, 0.6667, 0.4453], ["Si", 0.8333, 0.0, 0.4453], ["Si", 0.6667, 0.1667, 0.4453], ["Si", 0.8333, 0.5, 0.4453], ["Si", 0.0, 0.8333, 0.4453], ["Si", 0.0, 0.3333, 0.4453], ["C", 1.0, 0.5, 0.4313], ["C", 0.1667, 0.8333, 0.4313], ["C", 0.0, 0.0, 0.4313], ["C", 0.1667, 0.3333, 0.4313], ["C", 0.3333, 0.6667, 0.4313], ["C", 0.3333, 0.1667, 0.4313], ["C", 0.5, 0.5, 0.4313], ["C", 0.6667, 0.8333, 0.4313], ["C", 0.5, 1.0, 0.4313], ["C", 0.6667, 0.3333, 0.4313], ["C", 0.8333, 0.6667, 0.4313], ["C", 0.8333, 0.1667, 0.4313], ["Si", 1.0, 0.5, 0.3888], ["Si", 0.1667, 0.8333, 0.3888], ["Si", 0.0, 0.0, 0.3888], ["Si", 0.1667, 0.3333, 0.3888], ["Si", 0.3333, 0.6667, 0.3888], ["Si", 0.3333, 0.1667, 0.3888], ["Si", 0.5, 0.5, 0.3888], ["Si", 0.6667, 0.8333, 0.3888], ["Si", 0.5, 1.0, 0.3888], ["Si", 0.6667, 0.3333, 0.3888], ["Si", 0.8333, 0.6667, 0.3888], ["Si", 0.8333, 0.1667, 0.3888], ["C", 0.1667, 0.6667, 0.3747], ["C", 0.3333, 0.0, 0.3747], ["C", 0.1667, 0.1667, 0.3747], ["C", 0.3333, 0.5, 0.3747], ["C", 0.5, 0.8333, 0.3747], ["C", 0.5, 0.3333, 0.3747], ["C", 0.6667, 0.6667, 0.3747], ["C", 0.8333, 0.0, 0.3747], ["C", 0.6667, 0.1667, 0.3747], ["C", 0.8333, 0.5, 0.3747], ["C", 0.0, 0.8333, 0.3747], ["C", 0.0, 0.3333, 0.3747], ["H", 0.1667, 0.6667, 0.3507], ["H", 0.3333, 0.0, 0.3507], ["H", 0.1667, 0.1667, 0.3507], ["H", 0.3333, 0.5, 0.3507], ["H", 0.5, 0.8333, 0.3507], ["H", 0.5, 0.3333, 0.3507], ["H", 0.6667, 0.6667, 0.3507], ["H", 0.8333, 0.0, 0.3507], ["H", 0.6667, 0.1667, 0.3507], ["H", 0.8333, 0.5, 0.3507], ["H", 0.0, 0.8333, 0.3507], ["H", 0.0, 0.3333, 0.3507], ["Si", 0.0092, 0.5098, 0.0011], ["Si", 0.1759, 0.8412, 0.0003], ["Si", 0.0044, 0.0056, 0.002], ["Si", 0.1709, 0.3365, 0.0015], ["Si", 0.3502, 0.6755, 0.9997], ["Si", 0.3389, 0.1771, 0.002], ["Si", 0.5061, 0.5055, 0.0006], ["Si", 0.6756, 0.8447, 0.9993], ["Si", 0.5058, 0.0047, 0.9998], ["Si", 0.67, 0.3383, 0.9987], ["Si", 0.842, 0.677, 0.9968], ["Si", 0.8443, 0.1839, 0.9975], ["C", 0.1781, 0.675, 0.0137], ["C", 0.3402, 0.0086, 0.0135], ["C", 0.1708, 0.1712, 0.0154], ["C", 0.3383, 0.5037, 0.0141], ["C", 0.5095, 0.8422, 0.0147], ["C", 0.5067, 0.3401, 0.0148], ["C", 0.6738, 0.6749, 0.0125], ["C", 0.8397, 0.0113, 0.0135], ["C", 0.6729, 0.1731, 0.0126], ["C", 0.8383, 0.5069, 0.0124], ["C", 0.0068, 0.8388, 0.0142], ["C", 0.0078, 0.3426, 0.0146], ["Si", 0.1688, 0.668, 0.0564], ["Si", 0.3343, 0.0012, 0.0565], ["Si", 0.1671, 0.1672, 0.0574], ["Si", 0.334, 0.5008, 0.0566], ["Si", 0.5018, 0.8348, 0.0567], ["Si", 0.5015, 0.3345, 0.0569], ["Si", 0.6684, 0.6684, 0.0558], ["Si", 0.8337, 0.0022, 0.0562], ["Si", 0.6681, 0.1676, 0.0558], ["Si", 0.8337, 0.5014, 0.0557], ["Si", 0.0006, 0.8335, 0.0564], ["Si", 0.0008, 0.3346, 0.0568], ["C", 0.1667, 0.5, 0.0705], ["C", 0.3333, 0.8333, 0.0705], ["C", 0.1667, 1.0, 0.0705], ["C", 0.3333, 0.3333, 0.0705], ["C", 0.5, 0.6667, 0.0705], ["C", 0.5, 0.1667, 0.0705], ["C", 0.6667, 0.5, 0.0705], ["C", 0.8333, 0.8333, 0.0705], ["C", 0.6667, 1.0, 0.0705], ["C", 0.8333, 0.3333, 0.0705], ["C", 0.0, 0.6667, 0.0705], ["C", 0.0, 0.1667, 0.0705], ["Si", 0.1667, 0.5, 0.113], ["Si", 0.3333, 0.8333, 0.113], ["Si", 0.1667, 1.0, 0.113], ["Si", 0.3333, 0.3333, 0.113], ["Si", 0.5, 0.6667, 0.113], ["Si", 0.5, 0.1667, 0.113], ["Si", 0.6667, 0.5, 0.113], ["Si", 0.8333, 0.8333, 0.113], ["Si", 0.6667, 1.0, 0.113], ["Si", 0.8333, 0.3333, 0.113], ["Si", 0.0, 0.6667, 0.113], ["Si", 0.0, 0.1667, 0.113], ["C", 0.1667, 0.6667, 0.1271], ["C", 0.3333, 0.0, 0.1271], ["C", 0.1667, 0.1667, 0.1271], ["C", 0.3333, 0.5, 0.1271], ["C", 0.5, 0.8333, 0.1271], ["C", 0.5, 0.3333, 0.1271], ["C", 0.6667, 0.6667, 0.1271], ["C", 0.8333, 0.0, 0.1271], ["C", 0.6667, 0.1667, 0.1271], ["C", 0.8333, 0.5, 0.1271], ["C", 0.0, 0.8333, 0.1271], ["C", 0.0, 0.3333, 0.1271], ["Si", 0.1667, 0.6667, 0.1695], ["Si", 0.3333, 0.0, 0.1695], ["Si", 0.1667, 0.1667, 0.1695], ["Si", 0.3333, 0.5, 0.1695], ["Si", 0.5, 0.8333, 0.1695], ["Si", 0.5, 0.3333, 0.1695], ["Si", 0.6667, 0.6667, 0.1695], ["Si", 0.8333, 0.0, 0.1695], ["Si", 0.6667, 0.1667, 0.1695], ["Si", 0.8333, 0.5, 0.1695], ["Si", 0.0, 0.8333, 0.1695], ["Si", 0.0, 0.3333, 0.1695], ["C", 1.0, 0.5, 0.1834], ["C", 0.1667, 0.8333, 0.1834], ["C", 0.0, 0.0, 0.1834], ["C", 0.1667, 0.3333, 0.1834], ["C", 0.3333, 0.6667, 0.1834], ["C", 0.3333, 0.1667, 0.1834], ["C", 0.5, 0.5, 0.1834], ["C", 0.6667, 0.8333, 0.1834], ["C", 0.5, 1.0, 0.1834], ["C", 0.6667, 0.3333, 0.1834], ["C", 0.8333, 0.6667, 0.1834], ["C", 0.8333, 0.1667, 0.1834], ["Si", 1.0, 0.5, 0.2259], ["Si", 0.1667, 0.8333, 0.2259], ["Si", 0.0, 0.0, 0.2259], ["Si", 0.1667, 0.3333, 0.2259], ["Si", 0.3333, 0.6667, 0.2259], ["Si", 0.3333, 0.1667, 0.2259], ["Si", 0.5, 0.5, 0.2259], ["Si", 0.6667, 0.8333, 0.2259], ["Si", 0.5, 1.0, 0.2259], ["Si", 0.6667, 0.3333, 0.2259], ["Si", 0.8333, 0.6667, 0.2259], ["Si", 0.8333, 0.1667, 0.2259], ["C", 0.1667, 0.6667, 0.2401], ["C", 0.3333, 0.0, 0.2401], ["C", 0.1667, 0.1667, 0.2401], ["C", 0.3333, 0.5, 0.2401], ["C", 0.5, 0.8333, 0.2401], ["C", 0.5, 0.3333, 0.2401], ["C", 0.6667, 0.6667, 0.2401], ["C", 0.8333, 0.0, 0.2401], ["C", 0.6667, 0.1667, 0.2401], ["C", 0.8333, 0.5, 0.2401], ["C", 0.0, 0.8333, 0.2401], ["C", 0.0, 0.3333, 0.2401], ["H", 0.1667, 0.6667, 0.2641], ["H", 0.3333, 0.0, 0.2641], ["H", 0.1667, 0.1667, 0.2641], ["H", 0.3333, 0.5, 0.2641], ["H", 0.5, 0.8333, 0.2641], ["H", 0.5, 0.3333, 0.2641], ["H", 0.6667, 0.6667, 0.2641], ["H", 0.8333, 0.0, 0.2641], ["H", 0.6667, 0.1667, 0.2641], ["H", 0.8333, 0.5, 0.2641], ["H", 0.0, 0.8333, 0.2641], ["H", 0.0, 0.3333, 0.2641], ["O", 0.8004, 0.1475, 0.6511], ["O", 0.154, 0.2109, 0.7529], ["O", 0.5257, 0.7196, 0.915], ["Al", 0.0814, 0.298, 0.8848], ["O", 0.1317, 0.7955, 0.8284], ["O", 0.3516, 0.3121, 0.8021], ["O", 0.9794, 0.374, 0.7485], ["O", 0.3382, 0.1839, 0.6527], ["O", 0.4608, 0.3893, 0.7439], ["Al", 0.4113, 0.5568, 0.9365], ["N", 0.6323, 0.2653, 0.805], ["O", 0.1571, 0.3153, 0.9641], ["Al", 0.9218, 0.4809, 0.8896], ["Al", 0.5154, 0.3377, 0.6713], ["Al", 0.5263, 0.7304, 0.8748], ["O", 0.68, 0.8283, 0.651], ["O", 0.496, 0.1891, 0.6936], ["N", 0.867, 0.7031, 0.9586], ["Al", 0.0025, 0.6141, 0.8352], ["Al", 0.1625, 0.1488, 0.9448], ["O", 0.9572, 0.1182, 0.7029], ["Al", 0.1178, 0.5157, 0.7812], ["O", 0.2938, 0.6403, 0.8073], ["O", 0.9325, 0.925, 0.7562], ["O", 0.1869, 0.0088, 0.922], ["O", 0.683, 0.6722, 0.7487], ["O", 0.0818, 0.3858, 0.8117], ["Al", 0.3145, 0.0327, 0.6851], ["Al", 0.3237, 0.3645, 0.7665], ["Al", 0.5195, 0.333, 0.8172], ["O", 0.6554, 0.1438, 0.75], ["O", 0.8686, 0.2308, 0.9618], ["O", 0.9306, 0.167, 0.8628], ["O", 0.1649, 0.3212, 0.6497], ["Al", 0.7752, 0.7841, 0.7804], ["Al", 0.0474, 0.3826, 0.9436], ["N", 0.8558, 0.8199, 0.8196], ["Al", 0.2404, 0.2262, 0.8365], ["O", 0.1508, 0.0417, 0.6984], ["O", 0.972, 0.6545, 0.6985], ["Al", 0.0574, 0.9198, 0.8268], ["O", 0.8604, 0.5908, 0.8587], ["O", 0.6464, 0.3282, 0.9621], ["Al", 0.1184, 0.1865, 0.6782], ["O", 0.6667, 0.3388, 0.6498], ["Al", 0.0828, 0.0645, 0.7766], ["Al", 0.1152, 0.6742, 0.6768], ["O", 0.2324, 0.5175, 0.9238], ["Al", 0.3127, 0.5444, 0.6846], ["O", 0.3979, 0.6859, 0.9645], ["Al", 0.2196, 0.5222, 0.8406], ["O", 0.1943, 0.8453, 0.6555], ["O", 0.5709, 0.5927, 0.862], ["Al", 0.9663, 0.9606, 0.7163], ["Al", 0.9518, 0.2044, 0.8218], ["O", 0.5026, 0.6373, 0.6956], ["Al", 0.8473, 0.858, 0.9426], ["O", 0.7765, 0.8424, 0.7017], ["Al", 0.2447, 0.8569, 0.7949], ["Al", 0.0212, 0.6832, 0.9459], ["N", 0.6529, 0.8982, 0.8599], ["Al", 0.7285, 0.9175, 0.8241], ["O", 0.442, 0.9377, 0.7943], ["O", 0.2213, 0.632, 0.7022], ["O", 0.331, 0.1943, 0.9646], ["Al", 0.4248, 0.4184, 0.8748], ["O", 0.9906, 0.526, 0.6519], ["O", 0.6569, 0.499, 0.695], ["Al", 0.785, 0.0127, 0.8872], ["Al", 0.7677, 0.4406, 0.7922], ["O", 0.1943, 0.7212, 0.7651], ["Al", 0.603, 0.7519, 0.7254], ["O", 0.0595, 0.5206, 0.8588], ["O", 0.4359, 0.4136, 0.914], ["O", 0.3124, 0.6343, 0.651], ["O", 0.957, 0.537, 0.799], ["O", 0.5034, 0.0343, 0.651], ["Al", 0.7959, 0.0024, 0.6763], ["O", 0.7523, 0.3711, 0.9051], ["O", 0.9818, 0.0286, 0.6524], ["Al", 0.2949, 0.7566, 0.7317], ["O", 0.4931, 0.9875, 0.963], ["Al", 0.6371, 0.4941, 0.7357], ["N", 0.2411, 0.3754, 0.8594], ["O", 0.1436, 0.0419, 0.8573], ["O", 0.8019, 0.6451, 0.6517], ["O", 0.0698, 0.1266, 0.8128], ["O", 0.1828, 0.8359, 0.9631], ["Al", 0.2443, 0.6689, 0.9026], ["Al", 0.3357, 0.9842, 0.9336], ["Al", 0.7396, 0.6422, 0.842], ["O", 0.7899, 0.333, 0.6967], ["O", 0.6758, 0.0454, 0.916], ["O", 0.507, 0.4889, 0.6507], ["O", 0.173, 0.9775, 0.7912], ["Al", 0.5355, 0.8733, 0.9365], ["O", 0.215, 0.3653, 0.7011], ["Al", 0.6546, 0.1721, 0.6742], ["O", 0.0227, 0.5235, 0.9635], ["Al", 0.6712, 0.2103, 0.9252], ["Al", 0.5419, 0.996, 0.7268], ["O", 0.482, 0.163, 0.9228], ["Al", 0.6564, 0.6608, 0.6719], ["Al", 0.8004, 0.3173, 0.7359], ["O", 0.6159, 0.7838, 0.7958], ["O", 0.2464, 0.4785, 0.7587], ["O", 0.67, 0.5235, 0.8098], ["Al", 0.8309, 0.5091, 0.679], ["O", 0.3614, 0.8458, 0.9171], ["N", 0.7845, 0.0843, 0.8033], ["Al", 0.0714, 0.0169, 0.8941], ["O", 0.1221, 0.1962, 0.91], ["O", 0.4957, 0.4879, 0.9638], ["Al", 0.4964, 0.3262, 0.9409], ["O", 0.6918, 0.861, 0.9619], ["Al", 0.1104, 0.334, 0.7341], ["Al", 0.4506, 0.7734, 0.7861], ["O", 0.6575, 0.0262, 0.6963], ["O", 0.3357, 0.6627, 0.8689], ["O", 0.7601, 0.4488, 0.7519], ["N", 0.881, 0.9234, 0.9046], ["O", 0.0051, 0.0126, 0.9647], ["O", 0.0615, 0.6468, 0.9095], ["N", 0.4861, 0.8107, 0.7437], ["Al", 0.6329, 0.1088, 0.7919], ["O", 0.981, 0.3556, 0.9066], ["O", 0.4291, 0.2852, 0.8522], ["O", 0.3515, 0.93, 0.7143]]}, "structure_after_r2scan": {"lattice_angstrom": [[9.228, 5.328, 0.0], [-9.228, 5.328, 0.0], [0.0, 0.0, 44.578]], "sites_fractional": [["Si", 0.9948, 0.4992, 0.6149], ["Si", 0.1678, 0.8326, 0.6173], ["Si", 0.9934, 0.0017, 0.6156], ["Si", 0.1648, 0.3304, 0.6147], ["Si", 0.3272, 0.6581, 0.6152], ["Si", 0.3279, 0.164, 0.6148], ["Si", 0.4956, 0.4928, 0.613], ["Si", 0.6625, 0.8289, 0.6139], ["Si", 0.4959, 0.0005, 0.6151], ["Si", 0.6637, 0.33, 0.6124], ["Si", 0.8253, 0.6608, 0.6155], ["Si", 0.8243, 0.1597, 0.6149], ["C", 0.1633, 0.6653, 0.6015], ["C", 0.328, 0.9975, 0.6012], ["C", 0.1625, 0.1633, 0.6005], ["C", 0.3308, 0.4956, 0.6], ["C", 0.4948, 0.8302, 0.602], ["C", 0.4956, 0.3276, 0.5998], ["C", 0.6618, 0.6625, 0.6001], ["C", 0.8277, 0.9965, 0.6], ["C", 0.6634, 0.1644, 0.5997], ["C", 0.8297, 0.4982, 0.6002], ["C", 0.9969, 0.8315, 0.6039], ["C", 0.9953, 0.3305, 0.6023], ["Si", 0.1662, 0.6669, 0.5588], ["Si", 0.3318, 0.9992, 0.5587], ["Si", 0.1659, 0.1657, 0.5584], ["Si", 0.333, 0.4993, 0.5581], ["Si", 0.4989, 0.8328, 0.5589], ["Si", 0.4988, 0.3319, 0.5577], ["Si", 0.6659, 0.666, 0.558], ["Si", 0.8324, 0.9996, 0.5581], ["Si", 0.6663, 0.1661, 0.5579], ["Si", 0.833, 0.4999, 0.558], ["Si", 0.9998, 0.8331, 0.5595], ["Si", 0.9989, 0.3327, 0.5589], ["C", 0.1667, 0.5, 0.5443], ["C", 0.3333, 0.8333, 0.5443], ["C", 0.1667, 1.0, 0.5443], ["C", 0.3333, 0.3333, 0.5443], ["C", 0.5, 0.6667, 0.5443], ["C", 0.5, 0.1667, 0.5443], ["C", 0.6667, 0.5, 0.5443], ["C", 0.8333, 0.8333, 0.5443], ["C", 0.6667, 1.0, 0.5443], ["C", 0.8333, 0.3333, 0.5443], ["C", 0.0, 0.6667, 0.5443], ["C", 0.0, 0.1667, 0.5443], ["Si", 0.1667, 0.5, 0.5018], ["Si", 0.3333, 0.8333, 0.5018], ["Si", 0.1667, 1.0, 0.5018], ["Si", 0.3333, 0.3333, 0.5018], ["Si", 0.5, 0.6667, 0.5018], ["Si", 0.5, 0.1667, 0.5018], ["Si", 0.6667, 0.5, 0.5018], ["Si", 0.8333, 0.8333, 0.5018], ["Si", 0.6667, 1.0, 0.5018], ["Si", 0.8333, 0.3333, 0.5018], ["Si", 0.0, 0.6667, 0.5018], ["Si", 0.0, 0.1667, 0.5018], ["C", 0.1667, 0.6667, 0.4876], ["C", 0.3333, 0.0, 0.4876], ["C", 0.1667, 0.1667, 0.4876], ["C", 0.3333, 0.5, 0.4876], ["C", 0.5, 0.8333, 0.4876], ["C", 0.5, 0.3333, 0.4876], ["C", 0.6667, 0.6667, 0.4876], ["C", 0.8333, 0.0, 0.4876], ["C", 0.6667, 0.1667, 0.4876], ["C", 0.8333, 0.5, 0.4876], ["C", 0.0, 0.8333, 0.4876], ["C", 0.0, 0.3333, 0.4876], ["Si", 0.1667, 0.6667, 0.4453], ["Si", 0.3333, 0.0, 0.4453], ["Si", 0.1667, 0.1667, 0.4453], ["Si", 0.3333, 0.5, 0.4453], ["Si", 0.5, 0.8333, 0.4453], ["Si", 0.5, 0.3333, 0.4453], ["Si", 0.6667, 0.6667, 0.4453], ["Si", 0.8333, 0.0, 0.4453], ["Si", 0.6667, 0.1667, 0.4453], ["Si", 0.8333, 0.5, 0.4453], ["Si", 0.0, 0.8333, 0.4453], ["Si", 0.0, 0.3333, 0.4453], ["C", 1.0, 0.5, 0.4313], ["C", 0.1667, 0.8333, 0.4313], ["C", 0.0, 0.0, 0.4313], ["C", 0.1667, 0.3333, 0.4313], ["C", 0.3333, 0.6667, 0.4313], ["C", 0.3333, 0.1667, 0.4313], ["C", 0.5, 0.5, 0.4313], ["C", 0.6667, 0.8333, 0.4313], ["C", 0.5, 1.0, 0.4313], ["C", 0.6667, 0.3333, 0.4313], ["C", 0.8333, 0.6667, 0.4313], ["C", 0.8333, 0.1667, 0.4313], ["Si", 1.0, 0.5, 0.3888], ["Si", 0.1667, 0.8333, 0.3888], ["Si", 0.0, 0.0, 0.3888], ["Si", 0.1667, 0.3333, 0.3888], ["Si", 0.3333, 0.6667, 0.3888], ["Si", 0.3333, 0.1667, 0.3888], ["Si", 0.5, 0.5, 0.3888], ["Si", 0.6667, 0.8333, 0.3888], ["Si", 0.5, 1.0, 0.3888], ["Si", 0.6667, 0.3333, 0.3888], ["Si", 0.8333, 0.6667, 0.3888], ["Si", 0.8333, 0.1667, 0.3888], ["C", 0.1667, 0.6667, 0.3747], ["C", 0.3333, 0.0, 0.3747], ["C", 0.1667, 0.1667, 0.3747], ["C", 0.3333, 0.5, 0.3747], ["C", 0.5, 0.8333, 0.3747], ["C", 0.5, 0.3333, 0.3747], ["C", 0.6667, 0.6667, 0.3747], ["C", 0.8333, 0.0, 0.3747], ["C", 0.6667, 0.1667, 0.3747], ["C", 0.8333, 0.5, 0.3747], ["C", 0.0, 0.8333, 0.3747], ["C", 0.0, 0.3333, 0.3747], ["H", 0.1667, 0.6667, 0.3507], ["H", 0.3333, 0.0, 0.3507], ["H", 0.1667, 0.1667, 0.3507], ["H", 0.3333, 0.5, 0.3507], ["H", 0.5, 0.8333, 0.3507], ["H", 0.5, 0.3333, 0.3507], ["H", 0.6667, 0.6667, 0.3507], ["H", 0.8333, 0.0, 0.3507], ["H", 0.6667, 0.1667, 0.3507], ["H", 0.8333, 0.5, 0.3507], ["H", 0.0, 0.8333, 0.3507], ["H", 0.0, 0.3333, 0.3507], ["Si", 0.0053, 0.5034, 0.0011], ["Si", 0.172, 0.835, 0.0003], ["Si", 0.001, 0.0, 0.0018], ["Si", 0.1674, 0.3303, 0.0013], ["Si", 0.3464, 0.6701, 0.9997], ["Si", 0.3352, 0.1711, 0.0019], ["Si", 0.5022, 0.4997, 0.0004], ["Si", 0.6718, 0.8383, 0.9994], ["Si", 0.5021, 0.9986, 0.9995], ["Si", 0.6658, 0.3329, 0.9986], ["Si", 0.8388, 0.6707, 0.997], ["Si", 0.8407, 0.1778, 0.9976], ["C", 0.1745, 0.6695, 0.0137], ["C", 0.337, 0.0033, 0.0134], ["C", 0.1676, 0.1659, 0.0153], ["C", 0.3348, 0.4986, 0.0141], ["C", 0.5063, 0.8371, 0.0147], ["C", 0.5029, 0.335, 0.0148], ["C", 0.6704, 0.6692, 0.0126], ["C", 0.8365, 0.0059, 0.0134], ["C", 0.6692, 0.1678, 0.0125], ["C", 0.8351, 0.5012, 0.0125], ["C", 0.004, 0.8342, 0.0143], ["C", 0.0049, 0.3374, 0.0146], ["Si", 0.1683, 0.6671, 0.0563], ["Si", 0.3339, 0.0004, 0.0563], ["Si", 0.1666, 0.1663, 0.0572], ["Si", 0.3332, 0.4998, 0.0565], ["Si", 0.5015, 0.8342, 0.0565], ["Si", 0.5008, 0.3336, 0.0567], ["Si", 0.6677, 0.6672, 0.0557], ["Si", 0.8332, 0.0013, 0.056], ["Si", 0.6674, 0.1666, 0.0556], ["Si", 0.8331, 0.5002, 0.0557], ["Si", 0.0003, 0.8329, 0.0563], ["Si", 0.0005, 0.3338, 0.0566], ["C", 0.1667, 0.5, 0.0705], ["C", 0.3333, 0.8333, 0.0705], ["C", 0.1667, 1.0, 0.0705], ["C", 0.3333, 0.3333, 0.0705], ["C", 0.5, 0.6667, 0.0705], ["C", 0.5, 0.1667, 0.0705], ["C", 0.6667, 0.5, 0.0705], ["C", 0.8333, 0.8333, 0.0705], ["C", 0.6667, 1.0, 0.0705], ["C", 0.8333, 0.3333, 0.0705], ["C", 0.0, 0.6667, 0.0705], ["C", 0.0, 0.1667, 0.0705], ["Si", 0.1667, 0.5, 0.113], ["Si", 0.3333, 0.8333, 0.113], ["Si", 0.1667, 1.0, 0.113], ["Si", 0.3333, 0.3333, 0.113], ["Si", 0.5, 0.6667, 0.113], ["Si", 0.5, 0.1667, 0.113], ["Si", 0.6667, 0.5, 0.113], ["Si", 0.8333, 0.8333, 0.113], ["Si", 0.6667, 1.0, 0.113], ["Si", 0.8333, 0.3333, 0.113], ["Si", 0.0, 0.6667, 0.113], ["Si", 0.0, 0.1667, 0.113], ["C", 0.1667, 0.6667, 0.1271], ["C", 0.3333, 0.0, 0.1271], ["C", 0.1667, 0.1667, 0.1271], ["C", 0.3333, 0.5, 0.1271], ["C", 0.5, 0.8333, 0.1271], ["C", 0.5, 0.3333, 0.1271], ["C", 0.6667, 0.6667, 0.1271], ["C", 0.8333, 0.0, 0.1271], ["C", 0.6667, 0.1667, 0.1271], ["C", 0.8333, 0.5, 0.1271], ["C", 0.0, 0.8333, 0.1271], ["C", 0.0, 0.3333, 0.1271], ["Si", 0.1667, 0.6667, 0.1695], ["Si", 0.3333, 0.0, 0.1695], ["Si", 0.1667, 0.1667, 0.1695], ["Si", 0.3333, 0.5, 0.1695], ["Si", 0.5, 0.8333, 0.1695], ["Si", 0.5, 0.3333, 0.1695], ["Si", 0.6667, 0.6667, 0.1695], ["Si", 0.8333, 0.0, 0.1695], ["Si", 0.6667, 0.1667, 0.1695], ["Si", 0.8333, 0.5, 0.1695], ["Si", 0.0, 0.8333, 0.1695], ["Si", 0.0, 0.3333, 0.1695], ["C", 1.0, 0.5, 0.1834], ["C", 0.1667, 0.8333, 0.1834], ["C", 0.0, 0.0, 0.1834], ["C", 0.1667, 0.3333, 0.1834], ["C", 0.3333, 0.6667, 0.1834], ["C", 0.3333, 0.1667, 0.1834], ["C", 0.5, 0.5, 0.1834], ["C", 0.6667, 0.8333, 0.1834], ["C", 0.5, 1.0, 0.1834], ["C", 0.6667, 0.3333, 0.1834], ["C", 0.8333, 0.6667, 0.1834], ["C", 0.8333, 0.1667, 0.1834], ["Si", 1.0, 0.5, 0.2259], ["Si", 0.1667, 0.8333, 0.2259], ["Si", 0.0, 0.0, 0.2259], ["Si", 0.1667, 0.3333, 0.2259], ["Si", 0.3333, 0.6667, 0.2259], ["Si", 0.3333, 0.1667, 0.2259], ["Si", 0.5, 0.5, 0.2259], ["Si", 0.6667, 0.8333, 0.2259], ["Si", 0.5, 1.0, 0.2259], ["Si", 0.6667, 0.3333, 0.2259], ["Si", 0.8333, 0.6667, 0.2259], ["Si", 0.8333, 0.1667, 0.2259], ["C", 0.1667, 0.6667, 0.2401], ["C", 0.3333, 0.0, 0.2401], ["C", 0.1667, 0.1667, 0.2401], ["C", 0.3333, 0.5, 0.2401], ["C", 0.5, 0.8333, 0.2401], ["C", 0.5, 0.3333, 0.2401], ["C", 0.6667, 0.6667, 0.2401], ["C", 0.8333, 0.0, 0.2401], ["C", 0.6667, 0.1667, 0.2401], ["C", 0.8333, 0.5, 0.2401], ["C", 0.0, 0.8333, 0.2401], ["C", 0.0, 0.3333, 0.2401], ["H", 0.1667, 0.6667, 0.2641], ["H", 0.3333, 0.0, 0.2641], ["H", 0.1667, 0.1667, 0.2641], ["H", 0.3333, 0.5, 0.2641], ["H", 0.5, 0.8333, 0.2641], ["H", 0.5, 0.3333, 0.2641], ["H", 0.6667, 0.6667, 0.2641], ["H", 0.8333, 0.0, 0.2641], ["H", 0.6667, 0.1667, 0.2641], ["H", 0.8333, 0.5, 0.2641], ["H", 0.0, 0.8333, 0.2641], ["H", 0.0, 0.3333, 0.2641], ["O", 0.7928, 0.1358, 0.6515], ["O", 0.1369, 0.1853, 0.7531], ["O", 0.5149, 0.7007, 0.9151], ["Al", 0.0624, 0.2723, 0.8843], ["O", 0.1146, 0.7719, 0.8275], ["O", 0.3346, 0.2799, 0.802], ["O", 0.961, 0.3468, 0.7493], ["O", 0.3334, 0.176, 0.6525], ["O", 0.4441, 0.3646, 0.7434], ["Al", 0.4004, 0.5406, 0.9368], ["N", 0.6159, 0.235, 0.8058], ["O", 0.1512, 0.3049, 0.9641], ["Al", 0.9118, 0.4647, 0.8893], ["Al", 0.5072, 0.3239, 0.6713], ["Al", 0.5112, 0.704, 0.875], ["O", 0.6758, 0.8208, 0.6508], ["O", 0.4845, 0.1723, 0.6935], ["N", 0.8622, 0.693, 0.9588], ["Al", 0.9866, 0.5915, 0.8347], ["Al", 0.1569, 0.1371, 0.9443], ["O", 0.9413, 0.0928, 0.7025], ["Al", 0.099, 0.4872, 0.7819], ["O", 0.273, 0.6125, 0.8076], ["O", 0.914, 0.8998, 0.7554], ["O", 0.1804, 0.9945, 0.9218], ["O", 0.6646, 0.6459, 0.7485], ["O", 0.0608, 0.3565, 0.8121], ["Al", 0.3027, 0.0147, 0.6855], ["Al", 0.308, 0.3368, 0.7667], ["Al", 0.502, 0.3018, 0.818], ["O", 0.6387, 0.1173, 0.7501], ["O", 0.8647, 0.2205, 0.9618], ["O", 0.9124, 0.1419, 0.8627], ["O", 0.1764, 0.3281, 0.6511], ["Al", 0.7576, 0.7601, 0.7796], ["Al", 0.0397, 0.37, 0.9435], ["N", 0.8366, 0.7915, 0.8188], ["Al", 0.2226, 0.1988, 0.8364], ["O", 0.1384, 0.0221, 0.6981], ["O", 0.9647, 0.6404, 0.6985], ["Al", 0.0388, 0.8952, 0.8262], ["O", 0.8468, 0.5706, 0.8587], ["O", 0.6389, 0.3211, 0.9623], ["Al", 0.1089, 0.1722, 0.6786], ["O", 0.6619, 0.3296, 0.6502], ["Al", 0.0633, 0.0374, 0.7762], ["Al", 0.1083, 0.6613, 0.6766], ["O", 0.2229, 0.5049, 0.9249], ["Al", 0.2913, 0.5135, 0.6817], ["O", 0.3942, 0.6786, 0.9645], ["Al", 0.2021, 0.4966, 0.8408], ["O", 0.188, 0.8354, 0.6555], ["O", 0.5533, 0.5649, 0.8623], ["Al", 0.9517, 0.936, 0.7155], ["Al", 0.9325, 0.1751, 0.8216], ["O", 0.4846, 0.6117, 0.6945], ["Al", 0.8399, 0.8445, 0.9427], ["O", 0.7597, 0.8164, 0.7012], ["Al", 0.2271, 0.8318, 0.7941], ["Al", 0.0149, 0.6722, 0.9457], ["N", 0.6395, 0.8702, 0.8598], ["Al", 0.7091, 0.8866, 0.8236], ["O", 0.4235, 0.909, 0.794], ["O", 0.2047, 0.6047, 0.7014], ["O", 0.3245, 0.1837, 0.9645], ["Al", 0.406, 0.3912, 0.8749], ["O", 0.9837, 0.5151, 0.6518], ["O", 0.6481, 0.4824, 0.6953], ["Al", 0.771, 0.986, 0.8868], ["Al", 0.749, 0.4116, 0.7928], ["O", 0.1791, 0.6951, 0.7647], ["Al", 0.5809, 0.7209, 0.725], ["O", 0.0446, 0.4996, 0.8584], ["O", 0.4199, 0.392, 0.9143], ["O", 0.306, 0.6294, 0.6508], ["O", 0.9389, 0.5103, 0.7991], ["O", 0.4985, 0.0249, 0.6506], ["Al", 0.7822, 0.9866, 0.6765], ["O", 0.7413, 0.3527, 0.904], ["O", 0.9833, 0.0287, 0.6515], ["Al", 0.2779, 0.7295, 0.7309], ["O", 0.4853, 0.9747, 0.9629], ["Al", 0.6212, 0.4687, 0.7358], ["N", 0.2233, 0.349, 0.8592], ["O", 0.1269, 0.0159, 0.857], ["O", 0.7964, 0.6364, 0.652], ["O", 0.0504, 0.0964, 0.8127], ["O", 0.1773, 0.8256, 0.963], ["Al", 0.2344, 0.6522, 0.9027], ["Al", 0.3281, 0.9683, 0.9336], ["Al", 0.7212, 0.6154, 0.8418], ["O", 0.7796, 0.3159, 0.6972], ["O", 0.6651, 0.0245, 0.9154], ["O", 0.5054, 0.4798, 0.6502], ["O", 0.1544, 0.9507, 0.7901], ["Al", 0.5239, 0.8535, 0.9372], ["O", 0.196, 0.3406, 0.7024], ["Al", 0.6448, 0.1572, 0.6745], ["O", 0.0172, 0.5136, 0.9635], ["Al", 0.6595, 0.1887, 0.9225], ["Al", 0.5261, 0.9699, 0.7266], ["O", 0.4739, 0.1474, 0.9228], ["Al", 0.6491, 0.6491, 0.6722], ["Al", 0.7829, 0.2915, 0.7363], ["O", 0.5941, 0.7521, 0.7958], ["O", 0.2299, 0.4515, 0.7598], ["O", 0.65, 0.4914, 0.8107], ["Al", 0.8225, 0.4939, 0.6793], ["O", 0.3523, 0.8294, 0.917], ["N", 0.7663, 0.0528, 0.8028], ["Al", 0.0603, 0.9955, 0.8943], ["O", 0.1083, 0.1757, 0.9096], ["O", 0.4888, 0.4785, 0.9638], ["Al", 0.4895, 0.312, 0.9409], ["O", 0.6857, 0.8505, 0.962], ["Al", 0.0943, 0.3107, 0.7353], ["Al", 0.4296, 0.7437, 0.7857], ["O", 0.6445, 0.0085, 0.6963], ["O", 0.321, 0.6375, 0.8693], ["O", 0.7402, 0.4201, 0.7525], ["N", 0.8703, 0.9017, 0.9044], ["O", 1.0, 0.003, 0.9645], ["O", 0.052, 0.6316, 0.9093], ["N", 0.4686, 0.7842, 0.7432], ["Al", 0.6147, 0.0788, 0.7919], ["O", 0.9729, 0.3403, 0.9064], ["O", 0.4098, 0.2566, 0.8528], ["O", 0.3368, 0.9061, 0.7137]]}, "definitions": "The barrier for holes is the channel's valence edge less the insulator's, and that for electrons is the insulator's conduction edge less the channel's. By our own rule, the glass's valence edge passes over one filled level for every 20 anions, which in oxides usually puts it 0.2 to 0.7 eV under the highest, and with nitrogen can put it further. Its conduction edge passes over up to as many empty levels that are spread over fewer than ten atoms.", "run_times": ["r²SCAN and HSE06 on the channel's crystal (8 atoms): 8 s on 16 vCPUs (Intel Xeon).", "melt, quench and vibrations of the glass with PET-MAD, 6 runs (124 atoms): 1,336 to 3,092 s each on 4 vCPUs (AMD EPYC, Intel Xeon).", "r²SCAN relaxation of the glass in the DFT code, 6 runs (124 atoms): 96 to 401 s each on 16 vCPUs (AMD EPYC, Intel Xeon).", "levels of the glass in the DFT code, once with HSE06 and twice with dielectric-dependent PBE0, 6 runs (124 atoms): 102 to 258 s each on 16 vCPUs (AMD EPYC, Intel Xeon).", "melt and quench of the insulator on the channel with PET-MAD, 10 runs (296 atoms): 964 to 4,364 s each on 16 vCPUs (AMD EPYC, Intel Xeon).", "r²SCAN relaxation of the stack in the DFT code, 10 runs (392 atoms): 112 to 339 s each on 16 vCPUs (AMD EPYC, Intel Xeon)."]}